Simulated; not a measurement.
{"material": "amorphous Al₉₀Si₁₀ oxynitride with 27% N", "nominal_atomic_percent": {"Al": 38.04, "N": 15.59, "O": 42.14, "Si": 4.23}, "how_its_cells_were_made": "The learned potential PET-MAD-S 1.6 cooled 6 melts of about 98 atoms (starting temperature 3500 to 4000 K) at 77 to 87 K/ps, with its pressure corrected to DFT's, to 45% of their starting temperature, and then to 300 K in a few ps. VASP, in r²SCAN+rVV10 without spin, then relaxed each glass's atoms and volume at 0 K. Springs kept the hot anions from pairing. So fast a quench leaves more disorder than a real glass has, and the composition may really crystallise or unmix.", "cell": "Number 1 of 6. One cell's values scatter about the glass's.", "atoms_in_the_cell": {"Al": 37, "N": 15, "O": 41, "Si": 4}, "structure": {"method": "A learned potential's quench, last relaxed in r²SCAN+rVV10 by our DFT code.", "cubic_cell_side_angstrom": 10.176, "positions_angstrom": {"Al": [[1.87, 1.33, 1.16], [1.22, 4.06, 1.82], [6.28, 1.59, 6.42], [9.69, 6.06, 7.41], [2.49, 8.5, 5.29], [0.52, 6.91, 0.12], [2.59, 9.39, 9.88], [5.11, 7.24, 3.28], [6.6, 2.48, 9.18], [5.48, 6.34, 0.58], [1.64, 7.54, 7.77], [2.48, 5.41, 4.57], [6.48, 8.83, 5.88], [5.7, 2.11, 2.21], [9.2, 9.38, 7.02], [4.74, 4.77, 2.49], [7.5, 4.61, 6.06], [4.37, 8.2, 8.19], [1.5, 4.2, 7.07], [7.38, 0.25, 1.8], [4.42, 4.12, 7.06], [2.98, 8.45, 2.36], [9.26, 2.83, 7.45], [9.61, 9.98, 9.84], [2.97, 5.84, 9.75], [6.38, 6.39, 7.92], [9.05, 2.51, 1.69], [1.8, 1.81, 8.78], [4.53, 0.06, 4.0], [7.89, 5.46, 2.84], [6.58, 9.56, 8.82], [1.29, 1.72, 3.61], [10.1, 9.1, 2.24], [8.12, 8.29, 4.09], [9.78, 3.91, 4.55], [3.8, 2.79, 4.78], [8.32, 4.9, 9.94]], "N": [[3.08, 9.97, 1.39], [4.16, 4.84, 0.72], [4.59, 7.81, 1.51], [0.96, 4.99, 3.5], [2.94, 4.17, 5.8], [3.76, 8.57, 4.03], [6.2, 5.87, 2.34], [8.21, 9.19, 5.62], [5.5, 0.29, 2.4], [2.08, 7.59, 9.53], [1.17, 0.38, 9.7], [4.4, 9.55, 9.38], [9.08, 6.89, 3.4], [6.08, 8.22, 7.54], [9.81, 4.35, 6.37]], "O": [[8.6, 4.46, 1.46], [3.84, 5.85, 3.58], [6.39, 7.83, 4.37], [1.54, 6.97, 4.94], [8.03, 4.52, 4.35], [2.43, 1.21, 7.26], [1.35, 5.87, 7.52], [9.86, 8.43, 0.62], [8.17, 3.32, 9.04], [4.86, 3.21, 3.31], [2.27, 2.71, 2.47], [0.83, 0.41, 2.52], [8.43, 9.52, 8.62], [5.54, 2.56, 0.49], [4.98, 2.68, 6.08], [7.42, 2.06, 2.33], [1.48, 5.49, 0.74], [6.49, 1.06, 8.13], [9.56, 5.96, 9.28], [6.86, 5.88, 9.64], [3.2, 1.21, 4.31], [3.15, 4.38, 8.53], [1.25, 7.82, 2.59], [9.84, 2.66, 3.3], [3.06, 8.16, 6.94], [0.0, 7.92, 7.35], [3.01, 2.31, 10.01], [6.57, 9.5, 0.43], [0.74, 3.06, 8.21], [7.63, 2.8, 6.5], [1.0, 2.2, 5.27], [5.26, 3.43, 8.54], [5.65, 0.21, 5.45], [8.44, 9.42, 2.78], [1.24, 9.72, 5.5], [7.96, 6.03, 7.09], [0.45, 2.77, 0.85], [9.88, 0.96, 7.08], [8.74, 0.9, 0.72], [4.58, 6.6, 8.97], [5.78, 5.19, 6.65]], "Si": [[1.18, 0.96, 6.28], [4.83, 9.51, 0.95], [0.52, 6.64, 3.59], [4.18, 3.48, 9.83]]}}, "density": {"method": "The volume that VASP's r²SCAN+rVV10 gave after the learned potential's quench.", "known_error": "It was 4% from the measured density (root mean square) in 45 oxide glasses and dense films.", "g_per_cm3": 3.12}, "thermal_conductivity": {"method": "Calculated by the harmonic theory of Allen and Feldman, in r²SCAN+rVV10 without spin, by our plane-wave PAW DFT code. That relaxed the cell's atoms again at its volume, to 0.003 eV/Å, and found its force constants by perturbation theory, at 500 eV and Γ. They were interpolated to 4×4×4 wavevectors, with the long-ranged forces of the Born charges. A mode's diffusivity sums its couplings to the others by the heat flux, and we gave that sum's delta function a Gaussian's standard deviation of 1.6 meV, which is four spacings of the lower half of the modes. The modes have Bose–Einstein statistics, and the structure is frozen at every temperature. Anharmonicity, the long free paths of sound waves, any electrons' heat and a film's interfaces are left out.", "known_error": "It usually reads low, and it failed its check on films. For about 55 bulk oxide glasses at room temperature, it gave a median 0.8 of the measured value, and 0.65 to 1.1 for eight in ten. About a quarter of those were measured as diffusivities, which we multiplied by our own heat capacities. For 19 oxide and nitride films the median was 0.8 too, but that range was 0.5 to 1.6, and it predicted the changes between one laboratory's films no better than assuming none. In–Zn and In–Ga–Zn oxides read 0.45 to 0.75, and no oxide of Hf or Zr could be checked. Other temperatures are nearly unchecked, and the cold values can be much lower still, as Si₃N₄'s was at 100 K.", "cautions": ["Some of these results are doubtful; see the notes after them."], "at_300_k_w_per_m_k": 1.51, "along_x_y_and_z_at_300_k_w_per_m_k": [1.62, 1.44, 1.48], "by_temperature_w_per_m_k": {"100 K": 0.561, "150 K": 0.905, "200 K": 1.17, "250 K": 1.37, "300 K": 1.51, "400 K": 1.7, "500 K": 1.81, "600 K": 1.87}, "notes_on_the_results": {"cautions": ["In this cell, halving or doubling the Gaussian changes the value at 100 K by 11%."]}}, "dielectric_response": {"method": "Perturbation theory in r²SCAN+rVV10 by our DFT code, on a shifted 2×2×2 mesh, with the ions' part from the harmonic modes at Γ. One soft mode can dominate that part in a cell.", "known_error": "These weren't themselves checked against measurements. In 356 oxide cells both constants were a median 2% above those of a method in VASP, whose static constant erred by about 25% against measured oxides. That one was 1.6 to 1.8 times too high for five of nine films with much La or Zr, and only 0.4 to 0.6 of the four highest measured constants, those of Nb₂O₅, SrTa₂O₆, LaLuO₃ and a bismuth borate.", "electronic_dielectric_constant": 3.18, "static_dielectric_constant": 9.57, "mean_born_charges_e": {"Al": 2.72, "N": -2.23, "O": -1.94, "Si": 3.11}}, "run_times": ["r²SCAN+rVV10 relaxation, perturbation theory with a field and Allen–Feldman sums in our DFT code (97 atoms): 330 s on 16 vCPUs (AMD EPYC)."]}